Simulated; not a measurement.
{"formula": "AgCu2SnTe4", "space_group": "I-42m", "property": "optical response and colour of a metal", "method": {"name": "r²SCAN+rVV10", "program": "dft", "known_error": "In our tests on 21 metals, its reflectance near 633 nm missed the measured one by 4 percentage points in the median, but by 19 to 28 in copper, TiN and AuAl₂, and in an earlier test by 38 in VN."}, "notes": ["The spectrum is that of independent particles, without local fields or spin–orbit coupling. The free electrons' damping isn't calculated, but taken as 0.1 eV. The transitions between bands are smeared by 0.1 eV, and their lifetimes, which would smooth peaks and dips, are left out.", "A reflectance is a flat surface's at normal incidence, and the colour is that of its mirror reflection in daylight. They and ε are means over polarisations. The film is free-standing and has that mean ε, and the sunlight is AM1.5G. The sphere is far smaller than the wavelength, and a value for a range is a mean over photon energy. The dip is the lowest clear local minimum from 390 to 750 nm, and its place is only rough.", "r²SCAN+rVV10 puts the filled d bands of Cu too high, so any transitions from them begin too low, in a true metal by some tenths of an eV.", "The lowest plasmon is taken as the first energy at which ε₁ rises through zero with an ε₂ under 2, or under 5 if that zero is sharp. The strongest peak of energy loss can lie far higher. Over 8 eV ε₁ often grazes zero, so the plasmon can be many eV wide, and another zero could have counted. Its energy hasn't been tested against measurement."], "structure": {"cell": {"a": 6.115, "c": 12.292}, "sites": [["Ag", "2a", 0, 0, 0], ["Cu", "4d", 0, 0.5, 0.25], ["Sn", "2b", 0, 0, 0.5], ["Te", "8i", 0.2456, 0.2456, 0.1399]], "relaxed_in": "r²SCAN+rVV10", "starting_structure": "a calculated one from the Alexandria database"}, "values": {"unscreened_plasma_energy_of_free_electrons_eV": 2.99, "polarisation_of_plasmon_and_onset": "none, as they are those of the mean ε", "lowest_plasmon_eV": 14.45, "interband_onset_eV": null, "reflectance_percent": {"450 nm": 29, "550 nm": 23, "633 nm": 24, "650 nm": 25}, "permittivity_at_633_nm": {"ε1": 4.1, "ε2": 5.0}, "dip_in_reflectance": {"wavelength_nm": 580, "reflectance_percent": 23}, "interband_ε2": {"0.5 eV": 14, "0.75 eV": 11, "1 eV": 4.3, "1.25 eV": 4.9, "1.5 eV": 8.4, "2 eV": 4.7, "3 eV": 7.8, "5 eV": 8.7}, "colour_CIELAB": {"L*": 56, "a*": 2, "b*": -8, "C*": 8}, "sunlight_absorbed_by_an_opaque_piece_percent": 67, "daylight_through_a_10_nm_film_percent": 61, "width_of_hyperbolic_range_eV": 0.0, "absorption_of_a_small_sphere_in_water_um2_per_um3": {"400 to 700 nm": 11, "700 to 1350 nm": 11}, "mean_interband_ε2_from_800_to_2500_nm": 8.2}, "ground_state": {"method": "r²SCAN+rVV10", "program": "dft", "energy_above_hull_meV_per_atom": 11, "magnetic_order": "none"}, "notes_on_the_results": {"notes": ["The mean ε₁ first rises through zero at 1.05 eV, but with an ε₂ of 4.6 that is too damped to count as a plasmon. With such a loss a zero counts only if its width is under a fifth of its energy, and this one's width is 0.30 eV, which depends on the assumed damping. The lowest zero that is sharp, or has little loss, is the plasmon at 14.45 eV.", "Up to 8 eV, the mean ε₂ of the transitions between bands has local peaks of 8.5 at 1.5 eV, 11 at 4.8 eV and 8.6 at 6.2 eV. It is already over 1 at 0.3 eV, the lowest energy that is looked at, so no onset is given. A clear window, in which it stays under 1 just above the plasmon, is looked for only where the plasmon lies under 5 eV.", "At 633 nm, depending on the polarisation, it reflects 23% across c and 25% along c, a contrast of 2 points.", "Between 0.5 and 5 eV, a small sphere of it in water absorbs with its most prominent peak at 0.99 eV, where its cross-section for each volume is 18 μm² per μm³ and ε is −2.6 + 5.5i for the polarisation that absorbs most. By 5 eV that cross-section has risen further, to 57. The sphere's plasmon needs ε₁ near −3.5 and a small ε₂.", "From 5.08 eV to 5.31 eV, ε₁ is negative for one polarisation and positive for another, and that is the widest of several such stretches. But to count as hyperbolic it has to be larger in size than ε₂ in both, and no such range is 0.05 eV wide. Within that stretch it comes nearest at 5.14 eV, where ε is −0.92 + 7.6i across c and 0.81 + 5.7i along c."]}, "run_times": {"this_property": ["r²SCAN+rVV10 single point with independent-particle optics (8 atoms, 245 k-points, 131 bands, k·p interpolation between the k-points): 88 s on 4 vCPUs (AMD EPYC)."]}}